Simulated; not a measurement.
{"formula": "Na4Fe2O5", "space_group": "P2_1/c", "property": "surface energy and band edges", "of": {"face": "(1 0 0)", "terminations": ["half a plane of Na, with Na at 0.54 Å and O at 0.69 Å beneath it as cut", "half a plane of Na, with O at 0.37 Å beneath it as cut"]}, "method": {"name": "r²SCAN+U (U = 2.5 eV on Fe) on a slab", "program": "dft"}, "notes": ["The cut leaves half of one plane on each side, and a face that ends in a whole plane can have very different values.", "The cut breaks 19.1 Na–O (2.30 to 3.04 Å) and 2.7 Fe–O (1.87 Å) bonds per nm², for the two new faces together.", "The slab's two sides differ, so its energy and stress are their means, and any pair of numbers is in the order of the terminations.", "With a U, the d or f electrons at a face may have several states, and no other was sought.", "The slab is bare and stoichiometric. A learned potential (PET-OMat) chose its cut.", "The remaining notes are on the crystal's structure and ground state.", "In our tests on oxides, the gap in r²SCAN with a U missed measured ones by 0.5 eV on average, and was about as often too wide as too narrow.", "r²SCAN+U can choose the wrong magnetic order, or give one to a crystal that really has none."], "caution": "Some of these results are doubtful; see the notes after them.", "structure": {"cell": {"a": 9.084, "b": 5.669, "c": 12.959, "beta": 118.18}, "sites": [["Na", "4e", 0.1064, 0.1142, 0.1239], ["Na", "4e", 0.2006, 0.5924, 0.0382], ["Na", "4e", 0.3038, 0.0732, 0.9647], ["Na", "4e", 0.3717, 0.6196, 0.8669], ["Fe", "4e", 0.0416, 0.6144, 0.1987], ["Fe", "4e", 0.4557, 0.1589, 0.797], ["O", "4e", 0.0513, 0.2398, 0.9447], ["O", "4e", 0.0807, 0.6697, 0.8213], ["O", "4e", 0.2573, 0.5123, 0.241], ["O", "4e", 0.3903, 0.0645, 0.2025], ["O", "4e", 0.4676, 0.7396, 0.0519]], "relaxed_in": "r²SCAN+U (U = 2.5 eV on Fe)", "starting_structure": "a measured one from the Crystallography Open Database", "slab": {"atoms": 132, "thickness_A": 24.0, "surface_cell": {"a": 5.67, "b": 12.96, "gamma": 90.0}}}, "values": {"mean_surface_energy_J_per_m2": null, "ionisation_energy_eV": null, "electron_affinity_eV": null}, "ground_state": {"method": "r²SCAN+U", "program": "dft", "energy_above_hull_meV_per_atom": 9, "magnetic_order": "antiferromagnetic"}, "notes_on_the_results": {"notes": ["As cut, the slab has an electric field inside, from a polar cut or from charge that passes between its sides, and it wasn't relaxed. Another termination of this face needn't have one. Such a field tilts a slab's levels, and makes its energy depend on its thickness. So its figures are unreliable, and none is given as a value."], "on_the_method": {"known_error": "None applies, since it gives no value."}}, "run_times": {"this_property": ["The learned potential PET-OMat, first guess at the structure, which DFT may not use (44 atoms): 15 s on 4 vCPUs (AMD EPYC).", "The learned potential PET-OMat, screening and relaxations of candidate slabs, 4 runs: from 3.3 min (at most 96 atoms, 1 face) to 16 min (at most 200 atoms, 8 faces) on 16 vCPUs, summing to 28 min.", "r²SCAN+U relaxation in a fixed cell, 10 runs (spin-polarised, cell with vacuum): from 67 s (88 atoms, 6 k-points, 5 steps) to 7.1 min (132 atoms, 8 k-points, 7 steps) on 16 vCPUs, summing to 36 min.", "r²SCAN+U single point, 23 runs (spin-polarised): from 25 s (44 atoms, 6 k-points, cell with vacuum) to 15 min (132 atoms, 8 k-points, cell with vacuum) on 16 vCPUs, summing to 93 min.", "r²SCAN+U single point, 2 runs (132 atoms, 50 k-points, spin-polarised, cell with vacuum): 37 to 41 min each on 32 vCPUs (Intel Xeon).", "r²SCAN+U single point with band energies, 6 runs (spin-polarised): from 38 s (44 atoms, 12 k-points, bands at 1 k-point) to 20 min (132 atoms, 8 k-points, bands at 18 k-points, cell with vacuum) on 16 vCPUs (Intel Xeon), summing to 72 min.", "HSE06 single point, 6 runs (spin-polarised): from 1.7 min (44 atoms, 12 k-points) to 27 min (88 atoms, 6 k-points, cell with vacuum) on 16 vCPUs, summing to 68 min.", "Together these used 121 vCPU-hours.", "These runs were for 6 cuts of its faces together."]}}